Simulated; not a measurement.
{"formula": "C15H14Br2O4", "space_group": "P-1", "property": "effective masses", "method": {"name": "r²SCAN+rVV10 without spin–orbit coupling or phonons, as the bare bands' conductivity masses, averaged over each edge's carriers at 300 K", "program": "The DFT code and BoltzTraP2 26.3.1"}, "notes": ["A carrier's mass is the harmonic mean over directions.", "The distance to the next band is the least at one k-point, among the states within 0.1 eV of the edge.", "A density-of-states mass gives the effective density of states at 300 K, and can lie under the conductivity mass where a band isn't parabolic.", "Values are capped at 50 mₑ. A heavier mass is only rough, and the interpolation's noise can make it far too light.", "Coordinates of k are in the reciprocal axes of the conventional cell.", "The remaining notes are on the crystal's structure and ground state.", "In a crystal of molecules, the gap in r²SCAN+rVV10 was typically 35 to 45% narrower than by G₀W₀ in our tests."], "structure": {"cell": {"a": 6.926, "b": 8.424, "c": 13.099, "alpha": 104.62, "beta": 92.72, "gamma": 104.07}, "sites": [["C", "2i", 0.0725, 0.283, 0.0856], ["C", "2i", 0.2027, 0.8142, 0.1829], ["C", "2i", 0.2368, 0.6448, 0.6097], ["C", "2i", 0.2428, 0.3653, 0.4893], ["C", "2i", 0.2475, 0.5383, 0.5084], ["C", "2i", 0.2519, 0.8118, 0.6221], ["C", "2i", 0.2618, 0.2717, 0.3898], ["C", "2i", 0.2706, 0.6114, 0.4235], ["C", "2i", 0.2735, 0.8883, 0.5348], ["C", "2i", 0.2882, 0.3492, 0.3064], ["C", "2i", 0.2926, 0.5203, 0.3218], ["C", "2i", 0.2954, 0.3095, 0.1186], ["C", "2i", 0.3333, 0.6099, 0.2369], ["C", "2i", 0.3818, 0.1954, 0.0347], ["C", "2i", 0.4012, 0.4988, 0.1413], ["H", "2i", -0.0002, 0.1468, 0.0623], ["H", "2i", -0.0002, 0.3447, 0.15], ["H", "2i", 0.0605, 0.8409, 0.1655], ["H", "2i", 0.0531, 0.3346, 0.0184], ["H", "2i", 0.2202, 0.5911, 0.6768], ["H", "2i", 0.2253, 0.3056, 0.5537], ["H", "2i", 0.2886, 0.8147, 0.1146], ["H", "2i", 0.2889, 0.9132, 0.2519], ["H", "2i", 0.2586, 0.1389, 0.3754], ["H", "2i", 0.2957, 0.0636, 0.0218], ["H", "2i", 0.3709, 0.2298, 0.96], ["H", "2i", 0.376, 0.5407, 0.0707], ["H", "2i", 0.4521, 0.7277, 0.2696], ["H", "2i", 0.4623, 0.7943, 0.9406], ["O", "2i", 0.1571, 0.653, 0.2045], ["O", "2i", 0.2766, 0.7777, 0.4371], ["O", "2i", 0.287, 0.035, 0.5377], ["O", "2i", 0.3165, 0.2509, 0.2125], ["Br", "2i", 0.2435, 0.9587, 0.7556], ["Br", "2i", 0.3033, 0.4568, 0.8339]], "relaxed_in": "r²SCAN+rVV10", "starting_structure": "a measured one from the Crystallography Open Database"}, "values": {"electron_mass_mₑ": 17, "electron_masses_by_direction_mₑ": {"along b": 6.0, "at 6° from the normal to the bc plane": "over 50", "normal to the ab plane": "over 50"}, "electron_density_of_states_mass_mₑ": 11, "effective_density_of_conduction_states_at_300_K_per_cm3": 8.6e+20, "conduction_bottom_at": "zone-boundary point k = (0.5, −0.5, 0.5)", "distance_to_the_next_conduction_band_eV": 0.2, "hole_mass_mₑ": 18, "hole_masses_by_direction_mₑ": {"at 13° from b": 11, "along a": 15, "normal to the ab plane": "over 50"}, "hole_density_of_states_mass_mₑ": 11, "effective_density_of_valence_states_at_300_K_per_cm3": 9.2e+20, "valence_top_at": "near k = (0.22, 0.2, 0.22)", "distance_to_the_next_valence_band_eV": 0.04}, "ground_state": {"method": "r²SCAN+rVV10", "program": "dft", "energy_above_hull_meV_per_atom": 236, "magnetic_order": "none"}, "notes_on_the_results": {"notes": ["Electrons, whose edge lies at the zone-boundary point k = (0.5, −0.5, 0.5): 6.02 mₑ along b, 80 at 6° from the normal to the bc plane and 1800 normal to the ab plane, with a harmonic mean of 16.7. Their density-of-states mass, with all bands and valleys, is 10.5 mₑ. At the edge's own wavevector, the next band lies 0.35 eV higher. Among the states within 0.1 eV of the edge, that vertical distance falls to about 0.20 eV.", "Holes, whose edge lies at a point near k = (0.22, 0.2, 0.22): 10.6 mₑ at 13° from b, 14.7 along a and 940 normal to the ab plane, with a harmonic mean of 18.4. Their density-of-states mass, with all bands and valleys, is 11.0 mₑ. At the edge's own wavevector, the next band lies 0.20 eV lower. Among the states within 0.1 eV of the edge, that vertical distance falls to about 0.04 eV.", "The remaining notes are on the crystal's structure and ground state.", "Its volume ends 6% smaller than in the measured structure from which it began. The calculation leaves out thermal and zero-point expansion."], "on_the_method": {"known_error": "We have no test on crystals of molecules or on bands as narrow as its electrons' and holes', whose masses depend strongly on the functional, and whose real carriers often hop as small polarons."}}, "run_times": {"this_property": ["r²SCAN+rVV10 single point with band energies, 5 runs (70 atoms, 18 k-points): from 9 s (bands at 1 k-point) to 2.7 min (bands at 320 k-points) on 16 vCPUs (Intel Xeon), summing to 6.9 min.", "BoltzTraP2, band interpolation and Boltzmann transport (70 atoms, 4 bands, 302 irreducible k-points): 3 s on 4 vCPUs (AMD EPYC).", "Together these used 1.9 vCPU-hours."]}}